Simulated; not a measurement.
{"formula": "HfFeCoB2", "space_group": "I-4m2", "property": "electric field gradients and quadrupole couplings", "method": {"name": "r²SCAN", "program": "dft", "known_error": "In our tests on 74 crystals, none a known magnet or with a U, 83 quadrupole couplings lay typically 10% from the measured ones, but small ones can be far off, and in four salts with nearly degenerate d orbitals Fe's Mössbauer splittings were mostly 1.6 to 3 times too large."}, "notes": ["The gradients are for atoms at rest. Vzz is the tensor's principal value of largest size. A coupling is the size of eQVzz/h, for the isotope's tabulated quadrupole moment Q (Stone, IAEA, INDC(NDS)-0833, 2021).", "Spin–orbit coupling is left out, which can move the gradients at and beside Hf. In our tests it moved some heavy elements' by next to nothing, and Bi's in Bi₂Se₃ by over half.", "The gradients are those of the magnetic state, whose order, uneven filling of the orbitals or slight distortion can give a site a gradient or an asymmetry that the structure's symmetry forbids. Where it makes a site's atoms differ, the largest is given. An NQR line leaves out the hyperfine field of that order, which would split it.", "The remaining notes are on the crystal's structure and ground state.", "r²SCAN puts the magnetic metals Cr, Fe and Co too low in energy beside many of their compounds, so one that has been made can seem unstable, most of all where that element is among its competing phases.", "r²SCAN can give a metal moments that are too large, or that the real one lacks, and can choose the wrong order."], "caution": "Some of these results are doubtful; see the notes after them.", "structure": {"cell": {"a": 3.378, "c": 9.034}, "sites": [["Hf", "2a", 0, 0, 0], ["Fe", "2c", 0, 0.5, 0.25], ["Co", "2d", 0, 0.5, 0.75], ["B", "4e", 0, 0, 0.4007]], "relaxed_in": "r²SCAN", "starting_structure": "a calculated one from the Alexandria database"}, "values": {"sites": {"Hf": {"Vzz_1e21_V_per_m2": -8.27, "asymmetry": 0.0, "isotope": "177Hf", "quadrupole_coupling_size_MHz": 674, "highest_NQR_line_MHz": 144}, "Fe": {"Vzz_1e21_V_per_m2": -1.71, "asymmetry": 0.0}, "Co": {"Vzz_1e21_V_per_m2": 3.79, "asymmetry": 0.0, "isotope": "59Co", "quadrupole_coupling_size_MHz": 38.5, "highest_NQR_line_MHz": 8.25}, "B": {"Vzz_1e21_V_per_m2": -0.2, "asymmetry": 0.81, "Vzz_axis": "along c (towards a neighbouring B)", "isotope": "11B", "quadrupole_coupling_size_MHz": 0.194, "highest_NQR_line_MHz": 0.107}}}, "ground_state": {"method": "r²SCAN", "program": "dft", "energy_above_hull_meV_per_atom": 177, "magnetic_order": "ferromagnetic", "kind_of_order_is_decided_in_this_method": false}, "notes_on_the_results": {"notes": ["By Löwdin's projections, B's p orbital along the axis of Vzz holds 0.94 electrons, and the two across it 0.96 each on average. These counts move charge from anions to cations, so they compare only between sites with like neighbours, and to about 0.03 electron. In our tests an imbalance of under 0.2 electron followed the gradient poorly.", "At Hf, Fe and Co, a coarser mesh of k-points may change the gradient by up to a quarter, or by 0.04 × 10²¹ V/m² where it is small.", "Where the asymmetry is near 1, Vzz's sign and axis say little.", "The remaining notes are on the crystal's structure and ground state.", "The magnetic order is undecided, since the lowest states are too close to rank with confidence."]}, "run_times": {"this_property": ["r²SCAN single point with electric field gradients (5 atoms, 7,776 k-points, spin-polarised): 59 s on 16 vCPUs (AMD EPYC).", "r²SCAN single point with electric field gradients (5 atoms, 4,000 k-points, spin-polarised): 2.4 min on 4 vCPUs (AMD EPYC).", "r²SCAN single point (5 atoms, 1,728 k-points, spin-polarised): 79 s on 4 vCPUs (AMD EPYC).", "Together these used 31 vCPU-minutes."]}}